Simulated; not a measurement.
{"formula": "ReP3", "space_group": "Pnma", "property": "Bader charges", "method": {"name": "r²SCAN, with Bader's analysis of the density", "program": "our DFT code", "known_error": "In our tests on over 100 crystals, our DFT code's and VASP's mean charges of an element differed by 0.01 e in the median, and by about 0.3 e at most, in perchlorates, where our DFT code's match a calculation with all the electrons."}, "notes": ["Sites are numbered by element in the order of the structure's list, and are given only where an element's atoms differ by 0.05 e or more.", "A Bader charge is not an oxidation state: in a salt it's usually smaller, and in an alloy it also counts how the atoms share the space.", "Our own script averages the atoms' charges, and gives any maximum of the density on a bond between two like atoms of a non-metal or metalloid to those atoms.", "The values leave out spin–orbit coupling.", "The remaining notes are on the crystal's structure and ground state.", "The ground state's two gaps alone don't show whether spin–orbit coupling has inverted the bands.", "With spin–orbit coupling a gap in r²SCAN is usually too narrow, unless the bands are inverted, so it needn't be nearer the real one than the gap without."], "caution": "The crystal's structure or ground state is in some doubt; see the notes after the results.", "structure": {"cell": {"a": 15.386, "b": 3.147, "c": 5.13}, "sites": [["Re", "4c", 0.1502, 0.25, 0.1505], ["P", "4c", 0.0129, 0.25, 0.3536], ["P", "4c", 0.2934, 0.25, 0.9789], ["P", "4c", 0.3821, 0.25, 0.323]], "relaxed_in": "r²SCAN", "starting_structure": "a calculated one from the Materials Project"}, "values": {"mean_charges_e": {"Re": 0.5, "P": -0.17}, "charges_of_unlike_sites_e": {"P1": -0.07, "P2": -0.25, "P3": -0.18}, "mean_basin_volumes_Å3": {"Re": 15.6, "P": 15.5}}, "ground_state": {"method": "r²SCAN", "program": "our DFT code", "energy_above_hull_meV_per_atom": 13, "magnetic_order": "none"}, "notes_on_the_results": {"notes": ["The remaining notes are on the crystal's structure and ground state.", "In r²SCAN, a gap as narrow as this crystal's is often half the real one, or less."]}, "run_times": {"this_property": ["Our DFT code, r²SCAN single point with Bader charges (16 atoms, 144 k-points): 39 s on 4 vCPUs (AMD EPYC)."]}}